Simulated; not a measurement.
{"formula": "Sc4Zr2In3N3", "space_group": "C2/c", "property": "orbital make-up of the electronic states", "method": {"name": "r²SCAN, with Löwdin's projections of the states", "program": "our DFT code", "known_error": "In our tests on 61 crystals, our DFT code and VASP agreed within 0.05 eV on a centre and 1 point on a share nine times in ten, but another choice of orbitals often changes a share by 10 to 60% of itself, and typically moves a centre by 0.1 eV, or by 0.3 for an early metal's d and 0.7 for a metal's p."}, "notes": ["Our DFT code projects the states on free atoms' orbitals, made orthogonal by Löwdin's method, and our own script averages over energy, so counts and shares are approximate.", "A shell's centre is the mean energy of the middle 80% of its filled states, over all its element's atoms, and its marks are the means around their 10% and 90% points. Its count includes its share of the bonds, so a formally empty shell has one too.", "What a shell has below the lowest energy that is counted, as in the 2s bands of N, O and F, is left out, so its count can be short.", "Energies are from the Fermi level, and states are counted down to −12 eV, or −17 for In 5s. A shell may have gaps between its marks, so its centre is a mean and needn't be a level. Weight in a distant band can pull a mark far out, and the centre too.", "Densities of states are of both spins, and are converged to about 5%, except beside narrow peaks and in dips. Those at the Fermi level are averaged over about 0.1 eV, so beside a steep edge they take in its tail.", "The rest of the states lies in shells that aren't named, such as most elements' outer s, or in no orbital, as between the atoms. Most metals' empty p shells aren't projected on, so their neighbours' counts and shares take in part of that weight.", "The d shell of Sc is wide enough to take in part of the neighbours' states, so its weight in the filled states and at the Fermi level can be too high.", "These states are calculated without spin–orbit coupling, which would split In 5p."], "structure": {"cell": {"a": 9.846, "b": 5.69, "c": 15.169, "beta": 102.52}, "sites": [["Sc", "8f", 0.1101, 0.0818, 0.0807], ["Sc", "8f", 0.2224, 0.0844, 0.4193], ["Zr", "8f", 0.0568, 0.4161, 0.9193], ["In", "4e", 0, 0.9149, 0.25], ["In", "8f", 0.1658, 0.4173, 0.2497], ["N", "4c", 0.25, 0.25, 0], ["N", "8f", 0.0837, 0.2488, 0.5]], "relaxed_in": "r²SCAN", "starting_structure": "a calculated one from the Open Quantum Materials Database"}, "values": {"filled_shells": {"Sc 3d": {"electrons_per_atom": 1.7, "centre_eV": -2.2, "lower_mark_eV": -5.0, "upper_mark_eV": -0.3}, "Zr 4d": {"electrons_per_atom": 2.7, "centre_eV": -2.42, "lower_mark_eV": -5.2, "upper_mark_eV": -0.3}, "In 5s": {"electrons_per_atom": 1.2, "centre_eV": -5.23, "lower_mark_eV": -7.9, "upper_mark_eV": -2.1}, "In 5p": {"electrons_per_atom": 2.3, "centre_eV": -2.26, "lower_mark_eV": -6.2, "upper_mark_eV": -0.6}, "N 2p": {"electrons_per_atom": 4.1, "centre_eV": -4.43, "lower_mark_eV": -5.3, "upper_mark_eV": -3.6}}, "states_at_the_fermi_level_per_eV_per_atom": 0.36, "mean_states_per_eV_per_atom_in_ranges_from_the_fermi_level": {"−1.5 to 0 eV": 0.58, "−0.3 to 0 eV": 0.44, "0 to 0.3 eV": 0.25, "0 to 1.5 eV": 0.36}, "shares_at_the_fermi_level_percent": {"Sc 3d": 44, "Zr 4d": 32, "In 5p": 14, "N 2p": 3, "In 5s": 3, "the rest": 4}, "states_at_the_fermi_level_per_eV_per_atom_of_its_element": {"Sc 3d": 0.48, "Zr 4d": 0.7, "In 5s": 0.038, "In 5p": 0.2, "N 2p": 0.044}}, "ground_state": {"method": "r²SCAN", "program": "our DFT code", "energy_above_hull_meV_per_atom": 30, "magnetic_order": "none"}, "notes_on_the_results": {"notes": ["Within 1.5 eV of the Fermi level the density of states, per eV and atom and averaged over about 0.1 eV, is highest (0.92) at −0.80 eV. It stays above half of that from −1.33 to −0.23 eV. Within 1.5 eV of the Fermi level it is lowest (0.23) at +0.20 eV."]}, "run_times": {"this_property": ["Our DFT code, r²SCAN single point with density of states (24 atoms, 8×8×8 k-mesh, 14×14×14 k-mesh for the density of states): 4.9 min on 16 vCPUs (AMD EPYC)."]}}